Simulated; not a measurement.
{"formula": "La4Rh3Au", "space_group": "Pmm2", "property": "plasma frequency and Fermi velocity", "method": {"name": "r²SCAN", "program": "The DFT code and BoltzTraP2 26.3.1", "known_error": "In our tests on 28 metals, its plasma frequencies missed the measured ones by 13% in the median and were mostly too high, most of all in the magnets Fe and FeSn, at 1.7 and 2.6 times the measured."}, "notes": ["BoltzTraP2 interpolated the bands from 456 irreducible k-points. The sums over the Fermi surface are at 300 K, without spin–orbit coupling. The plasma frequency is Drude's, unscreened. All electrons are taken to have one mean free path λ, which isn't calculated. Correlations that make electrons heavier are left out."], "structure": {"cell": {"a": 3.997, "b": 4.561, "c": 10.78}, "sites": [["La", "1a", 0, 0, 0], ["La", "1b", 0, 0.5, 0.2957], ["La", "1c", 0.5, 0, 0.5027], ["La", "1d", 0.5, 0.5, 0.7686], ["Rh", "1a", 0, 0, 0.7444], ["Rh", "1b", 0, 0.5, 0.5523], ["Rh", "1c", 0.5, 0, 0.2388], ["Au", "1d", 0.5, 0.5, 0.066]], "relaxed_in": "r²SCAN", "starting_structure": "a calculated one from the Alexandria database"}, "values": {"plasma_frequency_eV": 3.75, "rms_fermi_velocity_1e5_m_per_s": 4.79, "resistivity_times_mean_free_path_1e-16_ohm_m2": 17.5, "lowest_plasma_frequency_eV": 3.32, "highest_plasma_frequency_eV": 4.02, "resistivity_times_mean_free_path_along_best_axis_1e-16_ohm_m2": 15.7, "resistivity_times_mean_free_path_along_worst_axis_1e-16_ohm_m2": 22.5}, "ground_state": {"method": "r²SCAN", "program": "dft", "energy_above_hull_meV_per_atom": 30, "magnetic_order": "none"}, "notes_on_the_results": {"notes": ["The plasma frequency is 4.02 eV along b, 3.86 along a and 3.32 along c, with a root mean square of 3.75. On their own k-mesh, these sums have 0.57 states per eV and atom at the Fermi level.", "The resistivity times λ is 15.7 × 10⁻¹⁶ Ω m² along a, 15.9 along b and 22.5 along c, with a harmonic mean of 17.5."]}, "run_times": {"this_property": ["r²SCAN single point with band energies (8 atoms, 240 k-points, bands at 72 k-points): 32 s on 4 vCPUs (AMD EPYC).", "r²SCAN single point with band energies, 4 runs (8 atoms, 240 k-points): from 13 s (bands at 195 k-points) to 30 s (bands at 456 k-points) on 16 vCPUs (AMD EPYC), summing to 95 s.", "BoltzTraP2, band interpolation and Boltzmann transport, 3 runs (8 atoms): from 3 s (7 bands, 72 irreducible k-points) to 6 s (7 bands, 456 irreducible k-points) on 4 vCPUs (AMD EPYC), summing to 13 s.", "Together these used 28 vCPU-minutes."]}}